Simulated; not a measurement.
{"formula": "CdS", "space_group": "F-43m", "property": "a dopant's or impurity's charge states, levels and formation energy", "of": {"defect": "Mn on Cd's site"}, "series": ["Guests on Cd's site in CdS (F-43m)", "Mn on Cd's site in different crystals"], "results": {"r²SCAN": {"method": {"name": "r²SCAN supercell at one k-point, searched from several starting structures in PBEsol, corrected for its size, and set against HSE06's band edges, with the energies of the states that are stable or nearly so from a larger supercell of 128 atoms", "program": "VASP 6.6.1 for the supercells and the alignment of the band edges, and our DFT code for the host's permittivities, gap in HSE06 and competing phases, with our own scripts for the search, the relaxations and the size correction", "known_error": "As it's run here, against 45 measured levels of 3d metals on a site (19 in Si or Ge), this method was 0.21 eV off on average, or 17% of the gap (101% at worst), and mostly too high, where guessing mid-gap is 24% off. Any that it didn't find in the gap (8) count as at its edge. That missed our pass mark, since it often mistook the change from one guest to another. As it's run here, 30 levels of 3d metals were 0.19 eV from measured ones on average, or 22% of their mean depth, and mostly too high. Any that it didn't find in the gap (1) count as at its edge. The tests of the method as it's run here weren't blind: the calculation, and our rules for which values count, were refined after results on those cases had been seen, though nothing was fitted to them. With earlier builds and no larger supercell, a blind test passed our mark on 28 levels of Ti to Cu, nearly all in tetrahedral semiconductors, whose depths were 0.18 eV from measured ones on average (21% of the mean depth), though both in gaps of over 3.5 eV were 0.8 eV too high. Formation energies were checked only for 8 interstitial 3d metals in Si, and were 0.43 eV (16%) from measured ones on average, and mostly too low.", "formation_energies": "They are VASP's, all raised by 0.04 eV, which is our DFT code's difference from it on single points at a charge of 0, each with its own elements. That is because VASP's PAW files here are lighter."}, "values": {"host_band_gap_in_HSE06_eV": 2.11, "stable_charges": [0], "further_charges_may_be_stable": true, "transition_levels": [], "formation_energy_with_fermi_level_at_valence_band_top_eV": {"+1": 0.15, "0": 0.1}, "formation_energy_with_fermi_level_in_mid_gap_eV": 0.1, "growth_for_these_energies": {"favours_the_defect": "most", "chemical_potentials_from_elements_at_0_K_eV": {"Mn": -0.77, "Cd": 0.0}, "in_equilibrium_with": ["solid MnS from the Materials Project"]}, "unpaired_electrons": {"0": 5}}, "bader_charges": {"method": "Bader's partition of r²SCAN's density in our DFT code, on VASP's structures and spins, in units of e. They are usually much smaller than formal charges.", "by_the_cell's_charge": {"0": {"guest": 1.24, "atom_that_it_replaces": 0.94, "nearest_neighbours": [{"element": "S", "count": 4, "mean_charge": -1.01, "in_the_perfect_crystal": -0.94}]}}}, "second_code": {"method": "Our DFT code repeated the stable states in r²SCAN as single points on VASP's structures and spins, with its own PAW files and its own energies of the elements. It then searched each for a lower electronic state, with the spin free and the atoms held. The structures, the band edges, any change in a larger supercell and any hydrogen-like estimate are taken from the first calculation, so those aren't checked.", "formation_energy_from_the_elements_in_mid_gap": {"VASP_eV": -0.71, "dft_eV": -0.67, "difference_as_percent": 5.9}, "search_by_charge": {"0": "It found no state more than 0.05 eV lower."}}}, "HSE06": {"method": {"name": "HSE06 supercell at one k-point, with the atoms relaxed from where r²SCAN left them after a search in PBEsol, and corrected for its size, with r²SCAN's changes of energy in a larger supercell of 128 atoms", "program": "Our DFT code, after the semilocal runs in VASP 6.6.1, with our own scripts for the search, the relaxations and the size correction", "known_error": "As it's run here, against 45 measured levels of 3d metals on a site (19 in Si or Ge), this method was 0.18 eV off on average, or 16% of the gap (101% at worst), where guessing mid-gap is 24% off. Any that it didn't find in the gap (7) count as at its edge. That missed our pass mark, since it often mistook the change from one guest to another. As it's run here, 30 levels of 3d metals were 0.18 eV from measured ones on average, or 21% of their mean depth. Any that it didn't find in the gap (5) count as at its edge. The tests of the method as it's run here weren't blind: the calculation, and our rules for which values count, were refined after results on those cases had been seen, though nothing was fitted to them."}, "values": {"host_band_gap_eV": 2.11, "stable_charges": [0], "transition_levels": []}}, "DD-RSH-CAM": {"method": {"name": "DD-RSH-CAM supercell at one k-point, with the atoms relaxed from where r²SCAN left them after a search in PBEsol, and corrected for its size, with r²SCAN's changes of energy in a larger supercell of 128 atoms", "program": "Our DFT code, after the semilocal runs in VASP 6.6.1, with our own scripts for the search, the relaxations and the size correction", "known_error": "As it's run here, against 42 measured levels of 3d metals on a site (19 in Si or Ge), this method was 0.23 eV off on average, or 19% of the gap (89% at worst), where guessing mid-gap is 24% off. Any that it didn't find in the gap (7) count as at its edge. That missed our pass mark, since it often mistook the change from one guest to another. It gave no value for 3 more. As it's run here, 27 levels of 3d metals were 0.44 eV from measured ones on average, or 51% of their mean depth. We count that as a miss. Any that it didn't find in the gap (7) count as at its edge. It gave no value for 3 more, which may be the harder ones. The tests of the method as it's run here weren't blind: the calculation, and our rules for which values count, were refined after results on those cases had been seen, though nothing was fitted to them."}, "values": {"host_band_gap_eV": 2.68, "stable_charges": [0], "transition_levels": []}}}, "formation_energy_from_the_elements_in_mid_gap": {"about": "The guest comes from its element at 0 K, and any atom that it replaces returns to its own, so no compound limits their chemical potentials. The Fermi level is in the middle of HSE06's gap, and each method has its own lowest charge there. The elements have r²SCAN's structures and magnetic orders in each method, but for weak moments and moves worth under 0.05 eV, and any change that r²SCAN found in a larger supercell is added in each. Unless it's noted otherwise, the r²SCAN and rev-vdW-DF2 values are VASP's, shifted by our DFT code's difference from it on single points in r²SCAN. The HSE06 value comes from the same code and supercells as its levels, with no dispersion forces. The rev-vdW-DF2 value comes from single points in VASP on r²SCAN's structures and spins, at each charge within 0.5 eV of the lowest in r²SCAN. HSE06's and rev-vdW-DF2's formation energies haven't been checked against measurements. HSE06's value rests on elemental Mn, and a hybrid is poorly suited to a magnetic metal.", "r²SCAN": {"program": "VASP, shifted towards our DFT code", "charge": 0, "energy_eV": -0.67}, "HSE06": {"program": "our DFT code", "charge": 0, "energy_eV": -1.35, "by_charge_with_fermi_level_at_valence_band_top_eV": {"0": -1.35}}, "rev-vdW-DF2": {"program": "VASP, shifted towards our DFT code", "charge": 0, "energy_eV": 0.04}, "agreement": {"on_the_sign": "too near zero to tell", "spread_eV": 1.39, "spread_as_percent_of_the_mean_size": 202}}, "explaining_quantities": {"about": "These are for the first supercell, and the charges that came out stable, except those whose energy is only an estimate. Each functional relaxes from the last one's structure, and stops once it's predicted to gain under 8 meV more (16 in r²SCAN, after its first step), so distances may be a few hundredths of an Å off its own minimum, or still the last one's. One k-point can split bonds that should be equal, by as much as 6% for a soft centre in a narrow gap, and so a splitting of that size doesn't show a real distortion. A guest's move off its site may be false too. Orbitals are Kohn–Sham ones at the supercell's one k-point, which misses the band edges, and count from that functional's own valence-band top with no correction for the cell's charge, so they aren't transition levels. The nearest atoms needn't all be bonded.", "host_band_edges_on_r²SCAN's_structure_with_the_mean_potentials_aligned": {"r²SCAN": {"valence_band_top_eV": 0.0, "conduction_band_bottom_eV": 1.53}, "HSE06": {"valence_band_top_eV": -0.39, "conduction_band_bottom_eV": 1.72}}, "host_static_permittivity_in_r²SCAN_principal_values": [9.1, 9.1, 9.1], "r²SCAN": {"moments_and_shares": "within VASP's atomic spheres", "nearest_atoms_of_the_replaced_atom_Å": {"S": [2.54, 2.54, 2.55, 2.55]}, "by_charge": {"0": {"nearest_atoms_Å": {"S": [2.44, 2.44, 2.44, 2.44]}, "guest_off_its_site_Å": 0.02, "largest_move_of_a_host_atom_Å": 0.12, "the_cell's_moment_μB": 5, "moment_on_the_guest_μB": 4.38, "highest_filled_orbital": {"eV": 0.11, "percent_on_the_guest": 25}, "lowest_empty_orbital": {"eV": 2.42, "percent_on_the_guest": 4}}}}, "HSE06": {"moments_and_shares": "Hirshfeld's and Voronoi's, in our DFT code", "nearest_atoms_of_the_replaced_atom_Å": {"S": [2.54, 2.54, 2.55, 2.55]}, "by_charge": {"0": {"nearest_atoms_Å": {"S": [2.46, 2.46, 2.47, 2.47]}, "guest_off_its_site_Å": 0.02, "largest_move_of_a_host_atom_Å": 0.09, "the_cell's_moment_μB": 5, "moment_on_the_guest_μB": 4.6, "highest_filled_orbital": {"eV": -0.02, "percent_on_the_guest": 5}, "lowest_empty_orbital": {"eV": 3.04, "percent_on_the_guest": 2}}}}, "DD-RSH-CAM": {"moments_and_shares": "Hirshfeld's and Voronoi's, in our DFT code", "nearest_atoms_of_the_replaced_atom_Å": {"S": [2.54, 2.54, 2.55, 2.55]}, "by_charge": {"0": {"nearest_atoms_Å": {"S": [2.49, 2.49, 2.49, 2.49]}, "guest_off_its_site_Å": 0.02, "largest_move_of_a_host_atom_Å": 0.07, "the_cell's_moment_μB": 5, "moment_on_the_guest_μB": 4.73, "highest_filled_orbital": {"eV": -0.08, "percent_on_the_guest": 2}, "lowest_empty_orbital": {"eV": 3.65, "percent_on_the_guest": 1}}}}}, "structure": {"host": {"relaxed_in": "r²SCAN", "relaxed_by": "our DFT code", "cell": {"a": 5.878}, "sites": [["Cd", "4a", 0, 0, 0], ["S", "4c", 0.25, 0.25, 0.25]], "starting_structure": "a measured one from the Crystallography Open Database"}, "defect_in_r²SCAN": {"supercell_vectors_Å": [[-8.816, 0.0, 8.816], [0.0, 8.816, 8.816], [-8.816, 8.816, 0.0]], "the_16_nearest_atoms_from_the_guest_by_charge_Å": {"0": [["S", -1.4, 1.42, -1.4], ["S", 1.4, 1.43, 1.4], ["S", 1.41, -1.4, -1.42], ["S", -1.41, -1.4, 1.41], ["Cd", 2.92, -2.9, -0.01], ["Cd", 0.0, -2.9, 2.92], ["Cd", -2.93, -2.9, 0.0], ["Cd", 0.0, -2.9, -2.93], ["Cd", 2.92, 0.05, 2.92], ["Cd", -2.92, 0.04, -2.92], ["Cd", 2.92, 0.02, -2.93], ["Cd", -2.92, 0.02, 2.92], ["Cd", 2.91, 2.95, 0.01], ["Cd", -2.92, 2.95, -0.01], ["Cd", 0.0, 2.95, 2.92], ["Cd", -0.01, 2.95, -2.93]]}}}, "notes": {"on all the methods": ["Charges from +3 to −1 were calculated, in a supercell of 54 atoms whose images lie 12.5 Å apart. There, at one mean-value k-point, away from Γ, VASP relaxed 41 defect structures with PBEsol, and then, with r²SCAN, the best at each charge that the defect held. A relaxation stops, often at its first step in the second functional, once it is predicted to gain under 4 meV more in the first or 8 meV in the second (16 after its first step), and that gain is counted. One that runs out of steps may have up to 50 meV left. The size correction (after Kumagai and Oba) uses a static permittivity of 9.1. Of the structures in PBEsol, 12 began from random distortions, at charges of +2, +1 and 0. Where PBEsol left other forms near the best there, the lowest few were relaxed in r²SCAN too. That stage found no clearly lower state that is counted.", "Only the nearest neighbours are listed, so longer bonds may be left out.", "Every value leaves out spin–orbit coupling, which in r²SCAN narrows the host's gap by 0.02 eV (1%).", "The host was relaxed with its symmetry kept. On a coarser k-mesh that both codes took, VASP's gap with the supercell's PAW files differs from our DFT code's in HSE06 by −0.006 eV (−0.3%), and in DD-RSH-CAM by +0.008 eV (+0.3%).", "DD-RSH-CAM's share of exact exchange comes from the electronic permittivity in r²SCAN, and wasn't made self-consistent. Fitted to the screening in the random-phase approximation on r²SCAN's bands, its inverse range is 1.23 Å⁻¹.", "The search can still miss a lower structure. In 91 settled defects of a random sample, twelve further random starting structures at each charge that they held lowered the least energy at some Fermi level by over 0.1 eV in 11, in r²SCAN's first supercell. The median of those falls was 0.4 eV (17% of the gap), and the largest 1.9 eV. Counting unstable charges too, 27 of 424 states fell by over 0.1 eV. This record's values include no such further random structures.", "To scale any error here, 0.1 eV is 4.7% of this crystal's gap in HSE06. The tests and other runs of ours that the methods' notes cite mostly used earlier builds of the programs."], "on r²SCAN": ["Aligned by the mean electrostatic potential, HSE06's valence-band top lies 0.39 eV below r²SCAN's, and its conduction-band bottom 0.19 eV above r²SCAN's, whose gap is 1.53 eV with the supercell's settings. Unless it is said below, a deep level stays put while those edges move, so its depth changes by that edge's shift.", "With r²SCAN, VASP also relaxed the states that are stable or nearly so in a larger supercell, of 128 atoms whose images lie 16.6 Å apart, and corrected them likewise. That changed their energies by −0.11 eV at +2, +0.01 eV at +1 and −0.01 eV at 0. The results include those changes, while the structures are the first cell's. Any other charge takes the change of the nearest one that was repeated. Counting from the valence-band top, the first cell alone gave no level in the gap.", "The defect is neutral at every Fermi level, with no level in the gap. No positive state was found to be stable in the gap (though the crossing (+1/0) lies only 0.06 eV inside the valence band).", "At a charge of 0, with five unpaired electrons and 97% of the atoms' spin on one Mn, it has 4 S at 2.44 Å, where Cd had 4 S at 2.55 Å.", "Where Mn has a partly filled d or f shell, its levels are less sure, since r²SCAN misplaces such a shell. At a charge of +1 the defect misses being stable only because an empty level with a wide orbital is taken to move with the valence-band top. If that level is really the defect's own, the defect may turn positive in the gap after all.", "These numbers aren't settled, and are only for information. With the Fermi level at the valence-band top, the formation energy came out at 0.15 eV at a charge of +2.", "No formation energy is given at a charge of −1, where the spin that lay lowest in PBEsol had some of its charge in a band, so that the one that was kept may be an excited state.", "At a charge of +3 and +1, where it isn't stable, the last carriers may be the band's own, which only so small a cell holds near the defect.", "The chemical potentials rest on energies at 0 K in r²SCAN, by our DFT code, of the elements, the host and any competing phases, each relaxed within its symmetry and searched for lower magnetic states in small cells. Those phases were picked from lists of known and predicted crystals by earlier calculations and learned potentials' estimates, so one may have been missed. Unmeasured cells that seem to be only the host with a little of the guest weren't counted.", "The formation energy depends only on the difference between the two chemical potentials, and other pairs may give the same."], "on HSE06": ["Our DFT code then relaxed the perfect cell and six of the defect's structures in HSE06, on the same lattice. The perfect cell's atoms hardly moved. The valence-band top is the perfect cell's highest level, moved by HSE06's step from its k-point to the true top, and the gap of 2.1 eV is HSE06's by our DFT code.", "At each structure's end our DFT code searched for a lower electronic state, with the net spin free. The atoms were held in that search, so it can miss a state that is lower only once they have moved. At a charge of −1 it found a state 3.52 eV lower, with a net moment of 4.0 μB, which isn't counted, since a carrier is in a band or a wide orbital there, which gains too much by exchange with itself in so small a cell.", "With r²SCAN, VASP also relaxed the states that are stable or nearly so in a larger supercell, of 128 atoms whose images lie 16.6 Å apart, and corrected them likewise. That changed their energies by −0.11 eV at +2, +0.01 eV at +1 and −0.01 eV at 0. HSE06 wasn't run in that cell, and its energies at those charges are given the same changes. Any other charge takes the change of the nearest one that was repeated.", "The defect is neutral at every Fermi level, with no level found in the gap. No positive state was found to be stable in the gap (though the crossing (+1/0) lies only 0.06 eV inside the valence band). No negative state was found to be stable in the gap.", "Counting from the valence-band top, the study from r²SCAN's energies, in the same gap, has no level in the gap.", "At a charge of 0, with five unpaired electrons and 92% of the atoms' spin on one Mn, it has 4 S at 2.46 Å, where Cd had 4 S at 2.55 Å.", "In HSE06 some of the charge is in a band at a charge of +3, so that state is left out.", "The defect's own relaxation in HSE06 gained 0.01 eV at +2, 0.03 eV at +1, 0.01 eV at 0 and 0.13 eV at −1.", "Where Mn has a partly filled d or f shell, its levels are less sure, since its starting structures and spins come from semilocal functionals, and a hybrid too can misplace such a shell."], "on DD-RSH-CAM": ["Our DFT code then relaxed the perfect cell and six of the defect's structures in DD-RSH-CAM, on the same lattice. The perfect cell's atoms hardly moved. The valence-band top is the perfect cell's highest level, moved by DD-RSH-CAM's step from its k-point to the true top, and the gap of 2.7 eV is DD-RSH-CAM's by our DFT code. DD-RSH-CAM's share of exact exchange falls from 100% at short range to 18% at long range, which is the inverse of the crystal's electronic permittivity, and is half way between at 0.4 Å.", "At each structure's end our DFT code searched for a lower electronic state, with the net spin free. The atoms were held in that search, so it can miss a state that is lower only once they have moved. At a charge of −1 it found a state 5.42 eV lower, with a net moment of 6.0 μB, which isn't counted, since a carrier is in a band or a wide orbital there, which gains too much by exchange with itself in so small a cell.", "With r²SCAN, VASP also relaxed the states that are stable or nearly so in a larger supercell, of 128 atoms whose images lie 16.6 Å apart, and corrected them likewise. That changed their energies by −0.11 eV at +2, +0.01 eV at +1 and −0.01 eV at 0. DD-RSH-CAM wasn't run in that cell, and its energies at those charges are given the same changes. Any other charge takes the change of the nearest one that was repeated.", "The defect is neutral at every Fermi level, with no level found in the gap. No positive state was found to be stable in the gap. No negative state was found to be stable in the gap.", "Counting from the valence-band top, the study from r²SCAN's energies, in HSE06's gap of 2.1 eV, has no level in the gap.", "At a charge of 0, with five unpaired electrons and 95% of the atoms' spin on one Mn, it has 4 S at 2.49 Å, where Cd had 4 S at 2.55 Å.", "In DD-RSH-CAM some of the charge is in a band at a charge of +3, +2 and +1, so those are left out.", "The defect's own relaxation in DD-RSH-CAM gained 0.03 eV at 0 and 0.61 eV at −1.", "Where Mn has a partly filled d or f shell, its levels are less sure, since its starting structures and spins come from semilocal functionals, and a hybrid too can misplace such a shell.", "These further numbers aren't settled. A state at a charge of +1 isn't counted, since some of the charge is in a band. If it is counted, then by DD-RSH-CAM's own states, at +3, +2, +1, 0 and −1, (+1/0) lies 0.11 eV above the valence-band top. The energy of so spread a hole depends on the cell. At its one k-point, the perfect crystal's highest filled level lies 0.10 eV below the valence-band top, and the hole gains up to 0.29 eV by exchange with itself."]}, "run_times": ["HSE06 single point, with a search for lower states, in our DFT code (54 atoms): 572 s on 8 vCPUs (Intel Xeon).", "HSE06 relaxation, with a search for lower states, in our DFT code, 7 runs (54 atoms): 204 to 1,323 s each on 8 vCPUs (AMD EPYC, Intel Xeon).", "HSE06 band edges of the host in our DFT code (2 atoms): 31 s on 16 vCPUs (Intel Xeon).", "DD-RSH-CAM single point, with a search for lower states, in our DFT code (54 atoms): 390 s on 8 vCPUs (AMD EPYC).", "DD-RSH-CAM relaxation, with a search for lower states, in our DFT code, 7 runs (54 atoms): 196 to 4,211 s each on 8 vCPUs (AMD EPYC, Intel Xeon).", "DD-RSH-CAM band edges of the host in our DFT code (2 atoms): 38 s on 16 vCPUs (Intel Xeon).", "HSE06 single point of a reference in our DFT code, 2 runs (2 to 29 atoms): 22 to 716 s each on 8 vCPUs (AMD EPYC).", "r²SCAN single point, with a search for lower states, in our DFT code, 2 runs (54 atoms): 46 to 121 s each on 8 vCPUs (AMD EPYC).", "r²SCAN single point of a reference in our DFT code, 2 runs (2 to 29 atoms): 5 to 75 s each on 8 vCPUs (AMD EPYC)."]}